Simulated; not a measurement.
{"title": "The residual resistivity of amorphous Ta45Si30C25", "composition, at.%": {"Ta": 45.0, "Si": 30.0, "C": 25.0}, "series": ["The residual resistivity of amorphous Ta–Si–C with Ta:Si about 3:2", "The residual resistivity of amorphous Ta–Si–C with about 25 at.% C"], "method": "The Kubo–Greenwood formula, summed by our own script on the levels and velocities of plane-wave PAW DFT in VASP 6.6.1, in r²SCAN, PBEsol and LDA, all on structures that PBEsol relaxed at 520 eV on 2×2×2 k-points. Each method has one self-consistent run on each cell, on 8 other inequivalent k-points, at 400 eV, with a Gaussian smearing of 0.1 eV and the PBE PAW datasets C, Si and Ta. The runs have no spin, and no moments were tried. A periodic cell conducts perfectly by itself, so each one's conductivity, as a mean over directions, was summed with an added scattering rate η of 0.1 to 0.5 eV (a Lorentzian's half width), and fitted to 1/(ρ + aη) + cη. The result is the cells' mean ρ, and the extrapolation is our own. The atoms are at rest, so it leaves out phonons, as well as grain boundaries, surfaces, spin–orbit coupling and localisation beyond the cell.", "structures found by": "Three glasses of 140 atoms in a cube were quenched on the learned potential PET-MAD-XS, which has no spin, with every mass set to 40 u. Each random packing was held at 4200 K for 4 ps, cooled to 1260 K at a fixed volume, in 20 ps, and then further at zero pressure. The learned potential PET-MAD relaxed its atoms, and PBEsol then relaxed those and its volume. That is a far faster quench than any real one, and a deposited film may be less dense, differently ordered, partly crystalline or of several phases.", "our tests": "We haven't tested the size of the glass's cell, or the speed of its quench.", "lab check": "This method missed its lab check on glasses. r²SCAN (or PBEsol, for one with moments) was off by a factor of 1.5 on average, where our limit for passing is 1.35, against the measured resistivities of 14 amorphous alloys of transition metals with Si, Al or N. It was too low for 12 of them, and sevenfold too low for the richest in Si. It also put two of Ti with Si in the wrong order, among three pairs that differ only in composition. All were of two elements, only one had N, and none had Cu, Ru, Rh, Ir, B, C, O or two transition metals.", "results": {"r²SCAN": {"the residual resistivity, in µΩ·cm": 191, "the same from each cell alone, µΩ·cm": [183, 195, 195], "the same from η of 0.2 to 0.6 eV, µΩ·cm": 191, "states at the Fermi level, per eV and atom": 0.35}, "PBEsol": {"the residual resistivity, in µΩ·cm": 185, "the same from each cell alone, µΩ·cm": [178, 188, 188], "the same from η of 0.2 to 0.6 eV, µΩ·cm": 185, "states at the Fermi level, per eV and atom": 0.38}, "LDA": {"the residual resistivity, in µΩ·cm": 185, "the same from each cell alone, µΩ·cm": [178, 188, 188], "the same from η of 0.2 to 0.6 eV, µΩ·cm": 184, "states at the Fermi level, per eV and atom": 0.39}}, "the methods' range, as % of their mean": 3, "each element's rough share of the states at the Fermi level within the atoms' spheres, in r²SCAN, %": {"Ta": 85, "Si": 8, "C": 6}, "the relaxed cells, in PBEsol": {"density, g/cm³": 11.2, "shortest and typical distance from an atom of the first element to the nearest of the second, Å": {"C–C": [1.4, 2.8], "C–Si": [1.79, 2.47], "C–Ta": [2.04, 2.12], "Si–Si": [2.3, 2.49], "Si–Ta": [2.38, 2.58], "Ta–Ta": [2.69, 2.9]}}, "the first cell": {"vectors, Å": [[12.479, 0.0, 0.0], [0.0, 12.479, 0.0], [0.0, 0.0, 12.479]], "atoms, Å": [["C", 1.67, 5.14, 11.37], ["C", 11.92, 5.37, 2.66], ["C", 10.92, 11.34, 6.79], ["C", 2.91, 3.4, 4.26], ["C", 2.99, 7.97, 9.32], ["C", 10.14, 8.31, 9.97], ["C", 8.02, 6.89, 0.99], ["C", 5.76, 11.87, 2.12], ["C", 3.29, 11.78, 8.35], ["C", 0.51, 9.06, 10.86], ["C", 4.12, 2.0, 0.37], ["C", 1.45, 3.0, 8.25], ["C", 3.55, 10.87, 11.25], ["C", 0.75, 5.87, 9.05], ["C", 2.88, 7.97, 12.25], ["C", 5.18, 6.43, 4.19], ["C", 1.53, 7.7, 5.43], ["C", 7.98, 6.15, 7.56], ["C", 5.1, 6.11, 1.14], ["C", 8.56, 3.43, 8.75], ["C", 5.96, 8.97, 12.46], ["C", 2.61, 4.71, 1.41], ["C", 7.89, 9.68, 8.62], ["C", 10.0, 11.25, 9.71], ["C", 12.36, 8.81, 7.94], ["C", 6.15, 8.02, 9.97], ["C", 2.78, 2.26, 10.49], ["C", 12.13, 3.82, 0.27], ["C", 10.97, 6.12, 6.74], ["C", 11.56, 11.03, 3.71], ["C", 10.9, 4.54, 8.87], ["C", 9.83, 6.93, 10.21], ["C", 2.73, 4.82, 4.43], ["C", 2.92, 1.44, 6.36], ["C", 3.33, 5.44, 7.72], ["Si", 0.96, 9.62, 9.18], ["Si", 2.63, 11.52, 3.7], ["Si", 7.02, 3.85, 6.02], ["Si", 5.93, 1.43, 8.63], ["Si", 1.28, 5.76, 5.36], ["Si", 8.06, 10.33, 3.65], ["Si", 6.41, 12.28, 6.79], ["Si", 4.93, 4.94, 10.39], ["Si", 7.19, 3.71, 2.86], ["Si", 5.98, 9.58, 8.71], ["Si", 10.86, 11.8, 0.8], ["Si", 10.67, 2.22, 10.22], ["Si", 6.88, 4.19, 11.58], ["Si", 4.53, 10.5, 2.71], ["Si", 8.97, 12.02, 6.45], ["Si", 5.17, 2.13, 3.54], ["Si", 2.77, 8.46, 3.27], ["Si", 7.73, 2.06, 4.52], ["Si", 11.86, 7.91, 0.53], ["Si", 10.46, 7.84, 4.08], ["Si", 4.85, 10.81, 5.45], ["Si", 1.33, 11.92, 8.74], ["Si", 7.93, 7.99, 4.19], ["Si", 8.61, 5.44, 4.31], ["Si", 10.56, 5.26, 12.38], ["Si", 5.16, 8.44, 6.69], ["Si", 2.96, 9.0, 5.71], ["Si", 0.43, 12.02, 11.73], ["Si", 0.1, 3.07, 5.16], ["Si", 9.14, 10.26, 0.27], ["Si", 9.5, 1.44, 1.64], ["Si", 0.13, 10.44, 6.79], ["Si", 6.91, 12.44, 11.4], ["Si", 10.74, 2.36, 6.77], ["Si", 4.9, 4.63, 7.11], ["Si", 10.13, 2.49, 4.27], ["Si", 7.17, 1.98, 0.5], ["Si", 9.12, 0.09, 3.82], ["Si", 0.89, 9.31, 1.87], ["Si", 12.11, 1.75, 2.92], ["Si", 1.64, 1.6, 1.66], ["Si", 9.35, 3.03, 12.22], ["Ta", 9.53, 0.09, 11.27], ["Ta", 2.45, 4.39, 9.51], ["Ta", 9.46, 4.64, 7.24], ["Ta", 4.02, 0.65, 1.97], ["Ta", 10.66, 0.28, 8.35], ["Ta", 6.88, 4.72, 8.65], ["Ta", 0.45, 11.85, 2.24], ["Ta", 0.77, 9.83, 4.38], ["Ta", 2.11, 3.27, 12.33], ["Ta", 4.89, 11.7, 9.82], ["Ta", 1.24, 4.02, 2.91], ["Ta", 6.44, 12.36, 4.05], ["Ta", 2.05, 1.5, 4.34], ["Ta", 7.85, 11.8, 8.91], ["Ta", 9.37, 7.83, 12.07], ["Ta", 11.17, 5.21, 4.7], ["Ta", 5.19, 10.97, 0.25], ["Ta", 4.9, 4.39, 4.53], ["Ta", 1.94, 9.91, 12.18], ["Ta", 11.85, 1.73, 0.17], ["Ta", 9.23, 7.36, 6.35], ["Ta", 12.45, 4.53, 7.41], ["Ta", 5.05, 1.9, 6.18], ["Ta", 2.94, 0.39, 11.78], ["Ta", 4.32, 8.84, 10.83], ["Ta", 7.41, 9.89, 6.34], ["Ta", 11.1, 9.99, 11.11], ["Ta", 5.31, 8.48, 4.13], ["Ta", 7.42, 8.88, 1.58], ["Ta", 10.04, 9.69, 8.21], ["Ta", 3.44, 9.7, 8.15], ["Ta", 9.33, 4.89, 10.22], ["Ta", 6.53, 6.45, 5.89], ["Ta", 11.35, 6.84, 8.73], ["Ta", 10.73, 3.7, 1.96], ["Ta", 8.2, 1.95, 7.31], ["Ta", 12.26, 4.37, 10.55], ["Ta", 9.93, 6.49, 2.05], ["Ta", 4.88, 2.42, 10.91], ["Ta", 8.08, 7.6, 9.14], ["Ta", 11.99, 7.88, 6.11], ["Ta", 5.11, 3.74, 1.23], ["Ta", 7.82, 12.01, 1.46], ["Ta", 0.57, 5.64, 0.73], ["Ta", 10.73, 9.62, 2.25], ["Ta", 0.78, 1.69, 10.0], ["Ta", 2.45, 11.72, 6.29], ["Ta", 3.27, 1.38, 8.53], ["Ta", 4.42, 8.3, 1.21], ["Ta", 7.29, 9.73, 10.99], ["Ta", 11.56, 0.25, 5.01], ["Ta", 10.22, 10.12, 5.16], ["Ta", 1.93, 7.01, 7.71], ["Ta", 6.69, 6.21, 2.54], ["Ta", 0.42, 7.15, 3.32], ["Ta", 0.71, 1.48, 7.07], ["Ta", 4.73, 6.83, 8.7], ["Ta", 3.55, 6.08, 2.77], ["Ta", 7.87, 2.19, 10.22], ["Ta", 1.55, 7.25, 10.72], ["Ta", 6.44, 6.81, 11.94], ["Ta", 2.6, 3.67, 6.48], ["Ta", 3.47, 5.9, 12.28]]}, "notes_on_the_results": {"doubts": ["Up to 4 of a cell's light atoms ended within 1.6 Å of another, and so are bonded to each other."]}, "run_times": ["melting and quenching, on the learned potential PET-MAD-XS, 3 runs (140 atoms): 1,085 to 1,135 s each on 4 vCPUs (AMD EPYC).", "relaxations with the learned potential PET-MAD, and not DFT, 3 runs (140 atoms): 22 to 32 s each on 4 vCPUs (AMD EPYC).", "PBEsol relaxation, in VASP, 6 runs (140 atoms): 525 to 1,902 s each on 32 vCPUs (AMD EPYC, Intel Xeon).", "r²SCAN single point with optical matrix elements, in VASP, 3 runs (140 atoms): 524 to 781 s each on 32 vCPUs (AMD EPYC).", "PBEsol single point with optical matrix elements, in VASP, 3 runs (140 atoms): 344 to 599 s each on 32 vCPUs (AMD EPYC, Intel Xeon).", "LDA single point with optical matrix elements, in VASP, 3 runs (140 atoms): 338 to 579 s each on 32 vCPUs (AMD EPYC, Intel Xeon)."]}